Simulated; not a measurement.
{"formula": "La2Pd4Pt2Ge", "space_group": "I4/mmm", "property": "optical response and colour of a metal", "method": {"name": "r²SCAN", "program": "dft", "known_error": "In our tests on 21 metals, its reflectance near 633 nm missed the measured one by 4 percentage points in the median, but by 19 to 28 in copper, TiN and AuAl₂, and in an earlier test by 38 in VN."}, "notes": ["The spectrum is that of independent particles, without local fields or spin–orbit coupling. The free electrons' damping isn't calculated, but taken as 0.1 eV. The transitions between bands are smeared by 0.1 eV, and their lifetimes, which would smooth peaks and dips, are left out.", "A reflectance is a flat surface's at normal incidence, and the colour is that of its mirror reflection in daylight. They and ε are means over polarisations. The film is free-standing and has that mean ε, and the sunlight is AM1.5G. The sphere is far smaller than the wavelength, and a value for a range is a mean over photon energy.", "r²SCAN misplaces the f levels of La, so the transitions from or to them are unreliable.", "The lowest plasmon is taken as the first energy at which ε₁ rises through zero with an ε₂ under 2, or under 5 if that zero is sharp. The strongest peak of energy loss can lie far higher. Over 8 eV ε₁ often grazes zero, so the plasmon can be many eV wide, and another zero could have counted. Its energy hasn't been tested against measurement."], "structure": {"cell": {"a": 6.255, "c": 8.89}, "sites": [["La", "4d", 0, 0.5, 0.25], ["Pd", "8h", 0.2781, 0.2781, 0], ["Pt", "4e", 0, 0, 0.2723], ["Ge", "2a", 0, 0, 0]], "relaxed_in": "r²SCAN", "starting_structure": "a calculated one from the Alexandria database"}, "values": {"unscreened_plasma_energy_of_free_electrons_eV": 2.43, "least_unscreened_plasma_energy_over_polarisations_eV": 2.11, "polarisation_of_plasmon_and_onset": "along c", "lowest_plasmon_eV": 10.8, "interband_onset_eV": null, "reflectance_percent": {"450 nm": 46, "550 nm": 46, "633 nm": 50, "650 nm": 51}, "permittivity_at_633_nm": {"ε1": 0.7, "ε2": 16}, "interband_ε2": {"0.5 eV": 85, "0.75 eV": 47, "1 eV": 30, "1.25 eV": 29, "1.5 eV": 24, "2 eV": 16, "3 eV": 13, "5 eV": 7.5}, "colour_CIELAB": {"L*": 74, "a*": 3, "b*": 1, "C*": 3}, "sunlight_absorbed_by_an_opaque_piece_percent": 46, "daylight_through_a_10_nm_film_percent": 29, "width_of_hyperbolic_range_eV": 0.0, "absorption_of_a_small_sphere_in_water_um2_per_um3": {"400 to 700 nm": 16, "700 to 1350 nm": 5.4}, "mean_interband_ε2_from_800_to_2500_nm": 40}, "ground_state": {"method": "r²SCAN", "program": "dft", "energy_above_hull_meV_per_atom": 38, "magnetic_order": "none"}, "notes_on_the_results": {"notes": ["The free electrons' plasma energy is 2.43 eV (2.1 across c and 3.0 along c). The plasmon is given for light polarised along c, where the crystal conducts best. That polarisation's ε₁ first rises through zero at 0.29 eV, but with an ε₂ of 104 that is too damped to count as a plasmon. The lowest zero that is sharp, or has little loss, is the plasmon at 10.80 eV.", "Up to 8 eV, the mean ε₂ of the transitions between bands has local peaks of 85 at 0.5 eV and 9.6 at 5.2 eV. For light polarised along c, the ε₂ of the transitions between bands is already over 1 at 0.3 eV, the lowest energy that is looked at, so no onset is given. A clear window, in which it stays under 1 just above the plasmon, is looked for only where the plasmon lies under 5 eV.", "At 633 nm, by axis, ε is 4.2 + 16i across c and −6.3 + 17i along c. Depending on the polarisation, it reflects 46% across c and 59% along c, a contrast of 14 points by the unrounded values.", "Between 0.5 and 5 eV, a small sphere of it in water absorbs with its most prominent peak at 4.88 eV, where its cross-section for each volume is 68 μm² per μm³ and ε is −2.0 + 7.1i for the polarisation that absorbs most. The sphere's plasmon needs ε₁ near −3.5 and a small ε₂.", "From 1.25 eV to 2.34 eV, ε₁ is negative for one polarisation and positive for another, and that is the widest of several such stretches. But to count as hyperbolic it has to be larger in size than ε₂ in both, and no such range is 0.05 eV wide. Within that stretch it comes nearest at 1.96 eV, where ε is 4.2 + 16i across c and −6.3 + 17i along c."]}, "run_times": {"this_property": ["r²SCAN single point with independent-particle optics (9 atoms, 7×7×7 k-mesh, 178 bands, k·p interpolation between the k-points): 2.2 min on 4 vCPUs (AMD EPYC)."]}}